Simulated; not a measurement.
{"formula": "ZnAl2Te4", "space_group": "I-4", "property": "point defect", "of": {"defect": "N on Te's site"}, "method": {"name": "r²SCAN+rVV10 supercell at one k-point, searched from several starting structures in PBEsol, corrected for its size, and set against HSE06's band edges", "program": "VASP 6.6.1, with our DFT code for the band edges and the permittivity, and pydefect 0.10.1 for the correction", "known_error": "Twenty-four acceptors' levels were 0.26 eV from measured ones on average, and mostly too deep, and localised holes were up to 0.8 eV too deep; formation energies were 0.5 eV off for Schottky and Frenkel pairs, nearly all in halides, and a like calculation of neutral oxygen vacancies was 0.8 eV off."}, "notes": ["Charges from +1 to −1 were calculated, in a supercell of 56 atoms whose images lie 12.0 Å apart. There, at one mean-value k-point, away from Γ, VASP relaxed ten defect structures with PBEsol, and then, with r²SCAN+rVV10, the best at each charge that the defect held. A relaxation stops, often at its first step in the second functional, once it is predicted to gain under 4 meV more in the first or 8 meV in the second, and that gain is counted. One that runs out of steps may have up to 50 meV left. The size correction (after Kumagai and Oba) uses a static permittivity of 9.6 to 9.8 by axis.", "N₂ is taken as no richer than at 1000 K and 1 bar, and all else is at 0 K.", "The remaining notes are on the crystal's structure and ground state.", "The gap in r²SCAN+rVV10 is typically 20 to 30% too narrow, by our tests.", "With spin–orbit coupling a gap in r²SCAN+rVV10 is usually too narrow, so it needn't be nearer the real one than the gap without."], "caution": "Some of these results are doubtful; see the notes after them.", "values": {"host_band_gap_eV": 2.44, "stable_charges": [0, -1], "further_charges_may_be_stable": true, "transition_levels": [{"charges": "0/-1", "above_valence_band_eV": 0.47, "below_conduction_band_eV": 1.98, "kind": "hole localised at the defect"}], "formation_energy_with_fermi_level_at_valence_band_top_eV": {"0": 3.18, "-1": 3.65}, "formation_energy_with_fermi_level_in_mid_gap_eV": 2.43, "growth_for_these_energies": {"favours_the_defect": "most", "chemical_potentials_from_elements_at_0_K_eV": {"N": -1.96, "Te": 0.0}, "in_equilibrium_with": ["elemental Te", "solid ZnTe from the Materials Project", "solid AlN from the Materials Project"]}, "unpaired_electrons": {"0": 1, "-1": 0}, "capture_of_a_carrier": {"charge_before": 0, "captures": "electron", "zero_phonon_line_eV": 1.98, "relaxation_energy_eV": 0.34, "mean_phonon_energy_meV": 22, "huang_rhys_factor": 15.5, "classical_barrier_to_nonradiative_capture_eV": 1.95, "emission_peak_if_radiative_eV": 1.63, "emission_width_at_300_K_eV": 0.32}}, "structure": {"cell": {"a": 6, "c": 11.829}, "sites": [["Zn", "2a", 0, 0, 0], ["Al", "2b", 0, 0, 0.5], ["Al", "2c", 0, 0.5, 0.25], ["Te", "8g", 0.2349, 0.2617, 0.6328]], "relaxed_in": "r²SCAN+rVV10", "starting_structure": "a calculated one from the Materials Project"}, "ground_state": {"method": "r²SCAN+rVV10", "program": "our DFT code", "energy_above_hull_meV_per_atom": 0, "magnetic_order": "none"}, "notes_on_the_results": {"notes": ["Aligned by the mean electrostatic potential, HSE06's valence-band top lies 0.26 eV below r²SCAN+rVV10's, and its conduction-band bottom 0.15 eV above r²SCAN+rVV10's, whose gap is 2.04 eV with the supercell's settings. These values leave out spin–orbit coupling, which narrows the ground state's gap by 0.27 eV. Unless it is said below, a deep level stays put while those edges move, so its depth changes by that edge's shift.", "At the level (0/−1) the hole is localised on a pair of Te that were 4.28 Å apart. Its energy is taken from the orbital that it empties, in the distorted cell with that orbital filled, since r²SCAN would spread it out, and moves with the valence-band top from r²SCAN to HSE06. It isn't known whether the defect can turn positive, since no starting structure put a second hole into the first one's distortion.", "At a charge of −1, it has 2 Al at 1.81 Å and 1 Zn at 1.95 Å, where Te had 2 Al at 2.63 Å and 1 Zn at 2.65 Å, and lies 0.7 Å off the site. At a charge of 0 the defect has the localised hole. It is shared by two Te, which close from 4.28 to 3.88 Å and hold 35% of its orbital each.", "At a charge of 0 the defect can capture an electron from the conduction-band bottom, which frees 1.98 eV. The atoms then move, by 4.5 amu^½ Å in mass-weighted distance, and give 0.34 eV to phonons, so the emission peaks at 1.63 eV. Of that relaxation, 0.05 eV is the correction for the cell's size, mostly for the ions' polarisation beyond it. The motion and its forces are only those within the cell. By the forces that set off that motion, the phonons' mean energy is 22 meV, and so the Huang–Rhys factor is 15. That makes the band 0.20 eV wide at half its height in the cold, and 0.32 eV at 300 K. The two states' parabolas cross 1.9 eV up, which is the classical barrier to capture without light. Any error in HSE06's gap passes into these energies. Stiff modes rule the phonons' mean energy, so the Huang–Rhys factor is a lower bound. In our tests in GaN, this method's emission peaks were 0.15 to 0.9 eV too low.", "With the Fermi level at the valence-band top, the formation energy is 4.41 eV at a charge of +1. By these runs that charge is never stable, and in a larger cell the defect may not keep it.", "Only the nearest neighbours are listed, so longer bonds may be left out. HSE06 often makes so wide a gap too narrow, by a few tenths of an eV or, in the widest, by over 2 eV, so levels may lie further from one edge or both than is given, and one just inside the true gap may be missed. The edges' error also passes into the formation energies of charged states, and of those with a shallow or localised carrier."]}, "run_times": {"this_property": ["Our DFT code, r²SCAN single point, 2 runs (7 atoms): 8 s (4×4×4 k-mesh) and 13 s (200 k-points) on 4 vCPUs (AMD EPYC).", "Our DFT code, r²SCAN single point with band energies, 3 runs (7 atoms): from 8 s (5×5×5 k-mesh, bands at 4 k-points) to 15 s (4×4×4 k-mesh, bands at 62 k-points) on 4 vCPUs (AMD EPYC), summing to 37 s.", "Our DFT code, HSE06 single point with band energies (7 atoms, 4×4×4 k-mesh, bands at 2 k-points): 48 s on 16 vCPUs (AMD EPYC).", "Our DFT code, r²SCAN DFPT Γ-point phonons, permittivity and Born charges with their ground state (7 atoms, 75 k-points, 7×7×7 k-mesh for the density and further k-points of its own for the field's response): 44 s on 16 vCPUs (AMD EPYC).", "pydefect, finite-size charge corrections, 16 runs: 2 to 4 s each on 4 vCPUs (AMD EPYC), summing to 46 s.", "Its runs, timed or not, include those on the perfect crystal, and any on an element, but not those behind its hull of competing phases."]}}